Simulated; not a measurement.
{"formula": "LiMnO(AsO4)", "space_group": "P-1", "property": "Bader charges", "method": {"name": "r²SCAN+U (U = 1.7 eV on Mn), with Bader's analysis of the density", "program": "our DFT code", "known_error": "In our tests on over 100 crystals, our DFT code's and VASP's mean charges of an element differed by 0.01 e in the median, and by about 0.3 e at most, in perchlorates, where our DFT code's match a calculation with all the electrons."}, "notes": ["Sites are numbered by element in the order of the structure's list, and are given only where an element's atoms differ by 0.05 e or more.", "A Bader charge is not an oxidation state: in a salt it's usually smaller, and in an alloy it also counts how the atoms share the space.", "Our own script averages the atoms' charges, and gives any maximum of the density on a bond between two like atoms of a non-metal or metalloid to those atoms.", "The remaining notes are on the crystal's structure and ground state.", "In our tests on oxides, the gap in r²SCAN with a U missed measured ones by 0.5 eV on average, and was about as often too wide as too narrow.", "r²SCAN+U can choose the wrong magnetic order, or give one to a crystal that really has none."], "values": {"mean_charges_e": {"Li": 0.92, "Mn": 2.07, "As": 2.84, "O": -1.17}, "charges_of_unlike_sites_e": {"O1": -1.18, "O2": -1.08, "O3": -1.21, "O4": -1.2, "O5": -1.17}, "mean_basin_volumes_Å3": {"Li": 3.3, "Mn": 6.6, "As": 7.3, "O": 13.1}}, "structure": {"cell": {"a": 5.147, "b": 5.362, "c": 6.858, "alpha": 105.13, "beta": 102.8, "gamma": 106.8}, "sites": [["Li", "2i", 0.3355, 0.7257, 0.2915], ["Mn", "1a", 0, 0, 0], ["Mn", "1b", 0, 0, 0.5], ["As", "2i", 0.3095, 0.6741, 0.7584], ["O", "2i", 0.0319, 0.6512, 0.8552], ["O", "2i", 0.0962, 0.9435, 0.2541], ["O", "2i", 0.2946, 0.8593, 0.5908], ["O", "2i", 0.3008, 0.3617, 0.6143], ["O", "2i", 0.3867, 0.2022, 0.0329]], "relaxed_in": "r²SCAN+U (U = 1.7 eV on Mn)", "starting_structure": "a calculated one from the Materials Project"}, "ground_state": {"method": "r²SCAN+U", "program": "our DFT code", "energy_above_hull_meV_per_atom": 30, "magnetic_order": "antiferromagnetic"}, "run_times": {"this_property": ["Our DFT code, r²SCAN+U single point with Bader charges (32 atoms, 120 k-points, spin-polarised): 76 s on 16 vCPUs (AMD EPYC)."]}}